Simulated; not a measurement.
{"formula": "K3ReO2(CN)4", "space_group": "P-1", "property": "phonon spectrum", "method": {"name": "harmonic phonons by finite displacements in r²SCAN", "program": "The DFT code for the forces and phonopy 4.13 for the interpolation, with our own scripts for the force constants and sums", "known_error": "In our tests of r²SCAN on insulators without moments, the highest optical frequency at Γ, without any longitudinal shift, was typically 1.3% from the measured one (91 crystals) and the entropy at 298 K 1.2% (62), with nine in ten within about 6 and 4%, but one soft polar mode was 30% too low."}, "notes": ["The force constants are from frozen waves at 8 distinct wavevectors, on a superlattice that is at least 12 Å across.", "The LO–TO splitting is from Born charges and ε∞ found by perturbation theory with r²SCAN.", "The sums over the modes are given whether or not the crystal survives to each temperature, and leave out anharmonicity and thermal expansion.", "An instability between the calculated wavevectors could be missed, as could a weak one to a uniform strain.", "The Debye temperature is that of a Debye spectrum with the same mean frequency, and can lie far from the usual one, which rests on the sound waves.", "Wavevectors q are in the reciprocal axes of the conventional cell.", "The values leave out spin–orbit coupling.", "The remaining notes are on the crystal's structure and ground state.", "The gap in r²SCAN is typically 20 to 30% too narrow, by our tests."], "caution": "Some of these results are doubtful; see the notes after them.", "values": {"has_imaginary_modes": false, "highest_frequency_cm-1": 2194, "optical_frequencies_at_gamma_cm-1": [77, 85, 97, 98, 102, 107, 108, 113, 114, 121, 124, 129, 137, 152, 168, 175, 182, 204, 206, 233, 245, 322, 337, 340, 400, 411, 424, 426, 433, 443, 450, 502, 512, 762, 892, 2158, 2161, 2172, 2193], "frequencies_at_zone_boundary_cm-1": {"q = (0, 1/2, 1/2)": [32, 42, 53, 64, 71, 80, 87, 92, 94, 108, 115, 125, 127, 127, 134, 143, 157, 178, 178, 186, 198, 212, 234, 262, 320, 337, 341, 400, 411, 425, 425, 433, 443, 451, 504, 513, 763, 893, 2161, 2163, 2173, 2194], "q = (1/2, 1/2, 1/2)": [32, 43, 49, 61, 72, 81, 86, 90, 100, 100, 112, 126, 126, 136, 142, 150, 153, 174, 177, 186, 201, 213, 244, 248, 321, 337, 340, 399, 412, 424, 426, 433, 441, 450, 503, 512, 782, 894, 2160, 2162, 2172, 2194], "q = (0, 0, 1/2)": [35, 40, 44, 64, 72, 87, 93, 96, 98, 107, 115, 122, 125, 132, 137, 144, 154, 174, 179, 181, 204, 212, 238, 258, 319, 338, 340, 399, 414, 424, 426, 432, 442, 451, 504, 512, 771, 892, 2160, 2164, 2171, 2194], "q = (1/2, 0, 0)": [35, 42, 61, 64, 77, 79, 80, 92, 97, 100, 109, 122, 130, 136, 141, 145, 152, 162, 179, 184, 212, 220, 238, 253, 319, 337, 340, 401, 411, 424, 426, 432, 441, 450, 504, 512, 783, 893, 2160, 2164, 2172, 2194], "q = (0, 1/2, 0)": [36, 38, 44, 57, 77, 80, 86, 88, 104, 106, 113, 121, 126, 135, 141, 141, 156, 171, 176, 183, 204, 220, 242, 251, 319, 337, 341, 400, 411, 424, 425, 433, 442, 451, 504, 513, 772, 892, 2159, 2164, 2173, 2194], "q = (1/2, 1/2, 0)": [40, 50, 50, 58, 64, 77, 93, 95, 101, 103, 114, 124, 126, 136, 140, 147, 156, 170, 173, 188, 205, 219, 241, 249, 321, 337, 340, 399, 411, 424, 425, 432, 442, 450, 503, 512, 792, 894, 2160, 2161, 2172, 2194], "q = (1/2, 0, 1/2)": [40, 52, 52, 68, 71, 84, 96, 97, 106, 110, 113, 122, 124, 127, 140, 146, 151, 173, 177, 182, 202, 218, 241, 251, 320, 336, 341, 400, 411, 423, 426, 433, 442, 450, 503, 512, 793, 893, 2160, 2163, 2171, 2193]}, "dispersion_cm-1": {"(ζ, 0, 0)": {"ζ = 0": [0, 0, 0, 77, 87, 97, 100, 103, 107, 108, 113, 116, 121, 124, 136, 149, 152, 168, 178, 186, 204, 206, 243, 254, 322, 340, 343, 400, 411, 424, 426, 433, 443, 451, 503, 512, 776, 892, 2158, 2166, 2172, 2193], "ζ = 1/4*": [21, 27, 49, 69, 77, 86, 91, 98, 102, 106, 112, 117, 122, 133, 139, 144, 156, 168, 179, 180, 209, 213, 241, 253, 320, 339, 340, 402, 411, 424, 426, 433, 442, 450, 504, 512, 779, 893, 2159, 2164, 2172, 2194], "ζ = 1/2": [35, 42, 61, 64, 77, 79, 80, 92, 97, 100, 109, 122, 130, 136, 141, 145, 152, 162, 179, 184, 212, 220, 238, 253, 319, 337, 340, 401, 411, 424, 426, 432, 441, 450, 504, 512, 783, 893, 2160, 2164, 2172, 2194]}, "(0, ζ, 0)": {"ζ = 0": [0, 0, 0, 78, 87, 97, 98, 103, 107, 108, 113, 114, 124, 127, 131, 139, 152, 168, 178, 192, 204, 206, 242, 251, 322, 338, 346, 400, 411, 424, 426, 433, 443, 451, 502, 513, 770, 892, 2159, 2166, 2172, 2193], "ζ = 1/4*": [20, 24, 43, 68, 81, 83, 90, 97, 103, 108, 111, 120, 125, 133, 137, 139, 156, 169, 179, 185, 205, 213, 242, 251, 321, 337, 342, 401, 411, 424, 425, 433, 443, 451, 503, 513, 771, 892, 2159, 2165, 2172, 2194], "ζ = 1/2": [36, 38, 44, 57, 77, 80, 86, 88, 104, 106, 113, 121, 126, 135, 141, 141, 156, 171, 176, 183, 204, 220, 242, 251, 319, 337, 341, 400, 411, 424, 425, 433, 442, 451, 504, 513, 772, 892, 2159, 2164, 2173, 2194]}, "(0, 0, ζ)": {"ζ = 0": [0, 0, 0, 78, 85, 97, 99, 103, 107, 108, 113, 117, 124, 126, 129, 145, 152, 168, 180, 187, 204, 206, 235, 260, 322, 338, 345, 400, 411, 424, 426, 433, 443, 451, 504, 512, 768, 892, 2160, 2165, 2172, 2193], "ζ = 1/4*": [19, 23, 40, 69, 77, 88, 97, 99, 100, 111, 117, 120, 122, 126, 138, 143, 155, 169, 180, 185, 204, 209, 237, 259, 321, 338, 342, 400, 413, 424, 426, 433, 443, 451, 504, 512, 770, 892, 2160, 2164, 2171, 2193], "ζ = 1/2": [35, 40, 44, 64, 72, 87, 93, 96, 98, 107, 115, 122, 125, 132, 137, 144, 154, 174, 179, 181, 204, 212, 238, 258, 319, 338, 340, 399, 414, 424, 426, 432, 442, 451, 504, 512, 771, 892, 2160, 2164, 2171, 2194]}}, "density_of_states": {"bin_width_cm-1": 200, "percent_of_modes": [48, 18, 20, 2, 2, 0, 0, 0, 0, 0, 10]}, "mean_frequency_cm-1": 440, "mean_frequency_by_element_cm-1": {"K": 113, "Re": 151, "C": 709, "O": 414, "N": 501}, "debye_temperature_of_the_mean_frequency_K": 843, "widest_gap_cm-1": 1261, "branch_groups": [{"branches": 22, "range_cm-1": [0, 220], "kinetic_energy_percent": {"K": 41, "N": 32, "Re": 10}}, {"branches": 2, "range_cm-1": [233, 264], "kinetic_energy_percent": {"O": 88}}, {"branches": 1, "range_cm-1": [319, 322], "kinetic_energy_percent": {"C": 66, "N": 34}}, {"branches": 2, "range_cm-1": [335, 349], "kinetic_energy_percent": {"N": 46, "C": 37, "Re": 16}}, {"branches": 1, "range_cm-1": [399, 403], "kinetic_energy_percent": {"C": 48, "N": 47}}, {"branches": 1, "range_cm-1": [410, 414], "kinetic_energy_percent": {"C": 50, "N": 49}}, {"branches": 2, "range_cm-1": [423, 426], "kinetic_energy_percent": {"C": 82, "N": 14}}, {"branches": 1, "range_cm-1": [432, 433], "kinetic_energy_percent": {"C": 75, "O": 16}}, {"branches": 1, "range_cm-1": [441, 443], "kinetic_energy_percent": {"C": 75, "N": 18}}, {"branches": 1, "range_cm-1": [450, 451], "kinetic_energy_percent": {"C": 84}}, {"branches": 1, "range_cm-1": [502, 505], "kinetic_energy_percent": {"C": 85, "N": 11}}, {"branches": 1, "range_cm-1": [512, 514], "kinetic_energy_percent": {"C": 86, "N": 11}}, {"branches": 1, "range_cm-1": [762, 812], "kinetic_energy_percent": {"O": 86, "Re": 13}}, {"branches": 1, "range_cm-1": [892, 897], "kinetic_energy_percent": {"O": 100}}, {"branches": 3, "range_cm-1": [2158, 2173], "kinetic_energy_percent": {"C": 56, "N": 44}}, {"branches": 1, "range_cm-1": [2193, 2194], "kinetic_energy_percent": {"C": 57, "N": 43}}], "zero_point_energy_meV_per_atom": 81.8, "vibrational_free_energy_meV_per_atom": {"50 K": 81, "100 K": 78, "200 K": 62, "298 K": 39, "600 K": -69, "1000 K": -265}, "vibrational_entropy_J_per_K_mol_atoms": {"50 K": 3.6, "100 K": 9.6, "200 K": 19.4, "298 K": 26.6, "600 K": 41.0, "1000 K": 52.6}, "isochoric_heat_capacity_J_per_K_mol_atoms": {"50 K": 6.0, "100 K": 11.3, "200 K": 16.8, "298 K": 19.2, "600 K": 21.9, "1000 K": 23.3}, "isochoric_specific_heat_at_298_K_J_per_g_K": 0.612, "mean_on_site_force_constant_N_per_m": {"K": 33, "Re": 623, "C": 712, "O": 245, "N": 616}, "rms_displacement_along_one_axis_at_298_K_Å": null, "rms_displacement_along_one_axis_at_0_K_Å": {"K": 0.068, "Re": 0.039, "C": 0.069, "O": 0.07, "N": 0.085}, "rms_displacement_by_axis_at_298_K_Å": null}, "structure": {"cell": {"a": 6.315, "b": 6.968, "c": 7.45, "alpha": 107.87, "beta": 110.14, "gamma": 104.72}, "sites": [["K", "1a", 0, 0, 0], ["K", "2i", 0.4588, 0.6648, 0.3032], ["Re", "1g", 0, 0.5, 0.5], ["C", "2i", 0.1007, 0.4022, 0.7487], ["C", "2i", 0.3259, 0.7935, 0.6712], ["O", "2i", 0.1608, 0.3643, 0.3897], ["N", "2i", 0.1549, 0.3421, 0.8808], ["N", "2i", 0.4914, 0.0521, 0.2532]], "relaxed_in": "r²SCAN", "starting_structure": "a measured one from the Crystallography Open Database"}, "ground_state": {"method": "r²SCAN", "program": "dft", "energy_above_hull_meV_per_atom": 126, "magnetic_order": "none"}, "notes_on_the_results": {"notes": ["The optical frequencies at Γ are without the shift of the longitudinal modes, which takes none above the highest.", "The zone's boundary is listed only where a wave doubles the cell. The softest mode there has 54% of its kinetic energy on Re and 23% on K, and moves the atoms mostly along a.", "In the interpolation, a few waves near zero frequency give 11% of the atoms' mass-weighted mean square displacement when warm. So the displacements at 298 K are unsettled and may be far off, and those at 0 K and the sums at 50 to 200 K are less sure than the rest.", "The dispersion's lines are in the reciprocal axes of the conventional cell, and run from Γ up to the wave that doubles the primitive cell. A point with * is interpolated, which is least sure for the lowest branches, and can make a real mode imaginary. At ζ = 0 the longitudinal modes have their shift for that direction. Here the interpolation may well make the lowest modes too soft.", "The remaining notes are on the crystal's structure and ground state.", "Learned potentials relaxed some other structures of this formula and put them higher, and DFT didn't calculate them, so one may still be lower."]}, "run_times": {"this_property": ["r²SCAN single point, 207 runs: from 5 s (14 atoms, 96 k-points) to 39 s (28 atoms, 48 k-points) on 16 vCPUs, summing to 58 min.", "r²SCAN DFPT permittivity and Born charges with their ground state (14 atoms, 72 k-points, further k-points of its own for the field's response): 15 s on 16 vCPUs (Intel Xeon).", "phonopy, phonon spectrum and thermal properties from given force constants (14 atoms): 4 s on 4 vCPUs (AMD EPYC).", "phonopy, phonon density of states from given force constants (14 atoms): 2 s on 4 vCPUs (AMD EPYC).", "phonopy, phonon dispersion from given force constants (14 atoms): 1 s on 4 vCPUs (AMD EPYC).", "Together these used 15 vCPU-hours."]}}